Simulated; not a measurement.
{"property": "how strain changes a point defect's energies", "host": "fluorite-type CoSi2", "formula": "CoSi2", "defect": "Al on a site of Si", "symbol": "Al_Si", "method": "Plane-wave PAW DFT, in a supercell of 96 sites with 6×6×6 k-points, Methfessel–Paxton smearing of 0.2 eV and the defect's own symmetry, at 0 K and without vibrations, dispersion or spin–orbit coupling. It started on that site and was rattled and relaxed, and no other site was searched. PBEsol relaxed the atoms to 0.005 eV/Å without strain, and to 0.01 at each strain of the series. r²SCAN and RPBE each moved the atoms again, without strain. Each method has its own lattice and elastic constants, and its cutoff's middle is 390 eV in PBEsol, 570 eV in r²SCAN and 390 eV in RPBE. Each relaxed cell was searched for lower electronic states of that symmetry. A strained one starts from the unstrained structure and magnetic order, so another form may come lower under strain. Dipoles come from the stress less the perfect supercell's, averaged over the defect's own symmetry.", "known_error": "On about 4×4×4 k-points the main method (PBEsol, or RPBE in Fe, Co and Ni) missed 63 measured volumes of solutes and vacancies in elemental metals by just over 25% of their mean size on average, with every clear sign right, which narrowly fails a mark that was set beforehand. It was worst in iron and for both vacancies that were checked, whose contractions came out about twice the measured ones. No compound was checked. The series' departures from straight lines depend on the k-mesh, and are unsure.", "definitions": "Strain and stress are positive in tension. The conventional cell's a lies along x and its b in the plane of x and y, and tensors are listed as xx, yy, zz, yz, xz and xy. The elastic dipole is minus the formation energy's slope in the strain, with the atoms' chemical potentials fixed. The relaxation volume is that energy's slope in the pressure, where 1 Å³ is 6.24 meV/GPa. It's the crystal's change of volume at a fixed number of sites. An atom's listed neighbours are only its nearest, and may leave out bonds that are over about a tenth longer. Under biaxial strain the crystal is a film on the named plane with a free face, and under uniaxial stress a bar along the named direction with free sides, both by linear elasticity.", "notes": [], "host_crystal": {"space_group": "Fm-3m", "a_b_c_Å": {"PBEsol": [5.312, 5.312, 5.312], "r²SCAN": [5.315, 5.315, 5.315], "RPBE": [5.391, 5.391, 5.391]}, "volume_per_atom_Å3": {"PBEsol": 12.49, "r²SCAN": 12.51, "RPBE": 13.05}, "bulk_modulus_GPa": {"PBEsol": 194, "r²SCAN": 197, "RPBE": 171}, "elastic_constants_in_PBEsol_GPa": {"C11": 263, "C12": 160, "C44": 96}}, "structure_in_PBEsol": {"point_group_within_0.04_Å": "-43m", "in_words": "One Al has 4 Co at 2.37 Å, and lies on a site of Si, which in the perfect crystal has 4 neighbours at a mean 2.30 Å.", "nearest_atoms_Å": ["Al 0.00 0.00 0.00", "Co -1.37 -1.37 -1.37", "Co -1.37 1.37 1.37", "Co 1.37 1.37 -1.37", "Co 1.37 -1.37 1.37"]}, "Bader_charges_and_volumes_in_PBEsol": "Al +2.05 e and 5.4 Å³; the perfect host's Co -1.17 e and 13.5 Å³; the perfect host's Si +0.58 e and 12.0 Å³", "elastic_dipole_eV": {"PBEsol": [3.7, 3.7, 3.7, 0.0, 0.0, 0.0], "r²SCAN": [3.9, 3.9, 3.9, 0.0, 0.0, 0.0], "RPBE": [3.6, 3.6, 3.6, 0.0, 0.0, 0.0]}, "relaxation_volume_Å3": {"PBEsol": 3.0, "r²SCAN": 3.1, "RPBE": 3.4}, "slopes_of_the_formation_energy": {"meV_per_%_of_biaxial_strain": {"(0 0 1)": {"PBEsol": -29, "r²SCAN": -31, "RPBE": -27}}, "meV_per_%_of_strain_under_uniaxial_stress": {"[1 0 0]": {"PBEsol": -9, "r²SCAN": -10, "RPBE": -8}}}, "agreement_of_the_methods": "Each of the defect's volumes and slopes has 3 methods. Of the 3 that aren't close to zero, they agree on every sign, and their range is a median 13% of the largest size.", "series_in_PBEsol": {"hydrostatic_pressure": {"volume_change_%": [-1.5, 0.0, 1.5], "pressure_GPa": [3.02, 0.0, -2.81], "defect": {"change_in_formation_energy_meV": [55, 0, -55], "mean_distance_from_Al_to_its_4_nearest_Co_Å": [2.353, 2.367, 2.38]}}, "biaxial_strain_on_(0 0 1)": {"strain_%": [-2.0, -1.0, 0.0, 1.0, 2.0], "stress_GPa": [-4.57, -2.27, 0.0, 2.28, 4.63], "volume_change_per_unit_strain": 0.78, "defect": {"change_in_formation_energy_meV": [56, 28, 0, -28, -53], "mean_distance_from_Al_to_its_4_nearest_Co_Å": [2.353, 2.36, 2.367, 2.374, 2.382]}}, "uniaxial_stress_along_[1 0 0]": {"strain_%": [-1.0, 0.0, 1.0], "stress_GPa": [-1.47, 0.0, 1.36], "volume_change_per_unit_strain": 0.24, "defect": {"change_in_formation_energy_meV": [9, 0, -9], "mean_distance_from_Al_to_its_4_nearest_Co_Å": [2.364, 2.367, 2.369]}}}, "run_times": ["PBEsol relaxation, in the DFT code (96 atoms): 29 s on 16 vCPUs (AMD EPYC).", "PBEsol relaxation and search for lower states of the perfect supercell, in the DFT code (96 atoms): 55 s on 16 vCPUs (AMD EPYC).", "PBEsol relaxation and search for lower states, in the DFT code (96 atoms): 189 s on 16 vCPUs (AMD EPYC).", "PBEsol relaxations and searches for lower states under strain of the perfect supercell, in the DFT code, 3 runs (96 atoms): 101 to 382 s each on 16 vCPUs (AMD EPYC).", "PBEsol relaxations and searches for lower states under strain, in the DFT code, 3 runs (96 atoms): 246 to 883 s each on 16 vCPUs (AMD EPYC).", "r²SCAN relaxation and search for lower states of the perfect supercell, in the DFT code (96 atoms): 144 s on 16 vCPUs (AMD EPYC).", "r²SCAN relaxation and search for lower states, in the DFT code (96 atoms): 491 s on 16 vCPUs (AMD EPYC).", "RPBE relaxation and search for lower states of the perfect supercell, in the DFT code (96 atoms): 84 s on 16 vCPUs (AMD EPYC).", "RPBE relaxation and search for lower states, in the DFT code (96 atoms): 230 s on 16 vCPUs (AMD EPYC)."]}